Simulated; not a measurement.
{"formula": "LaYAuSi3", "space_group": "Fmmm", "property": "Mössbauer parameters", "of": {"nucleus": "197Au"}, "method": {"name": "r²SCAN", "program": "dft", "known_error": "Those of linear gold(I) were 11 to 38% too small, and those of square-planar gold(III) up to 1.9 mm/s off, most of all where the measured one is near zero."}, "notes": ["Spin–orbit coupling is left out, which can move the gradients at and beside Au. In our tests it moved some heavy elements' by next to nothing, and Bi's in Bi₂Se₃ by over half.", "The line was fitted to shifts from −1.47 to +2.45 mm/s, so one outside that range may be further off."], "values": {"sites": {"Au": {"isomer_shift_mm_per_s": null, "quadrupole_splitting_mm_per_s": 0.95, "Vzz_1e21_V_per_m2": 8.57, "asymmetry": 0.55, "Vzz_axis": "along b"}}}, "structure": {"cell": {"a": 8.282, "b": 8.627, "c": 14.253}, "sites": [["La", "8f", 0.25, 0.25, 0.25], ["Y", "8h", 0, 0.2416, 0], ["Au", "8i", 0, 0, 0.3373], ["Si", "8i", 0, 0, 0.1634], ["Si", "16n", 0.2455, 0, 0.0811]], "relaxed_in": "r²SCAN", "starting_structure": "a calculated one from the Open Quantum Materials Database"}, "ground_state": {"method": "r²SCAN", "program": "dft", "energy_above_hull_meV_per_atom": 23, "magnetic_order": "none"}, "notes_on_the_results": {"notes": ["The parameters are for atoms at rest. Velocities are for the γ ray of 77.3 keV. The splitting has the sign of eQVzz, for the ground level's tabulated quadrupole moment Q of +547 mb (Stone, IAEA, INDC(NDS)-0833, 2021).", "At Au the isomer shift comes out as +4.17 mm/s.", "By Löwdin's projections in the DFT code, Au's d orbitals hold 9.51 electrons, and dxy + dx²−y² − (dxz + dyz)/2 − dz² is −0.08, with z along the axis of Vzz. These counts move charge from anions to cations, so they compare only between sites with like neighbours, and to about 0.03 electron. A positive imbalance makes Vzz more positive, but uneven p orbitals, which aren't counted, often outweigh it.", "The isomer shift is against a source in Pt, from the density at the nucleus by a straight line that is fitted to the measured shifts of 12 sites. It misses those by nearly a fifth of their range, so the shift isn't given as a value."]}, "run_times": {"this_property": ["r²SCAN single point with electric field gradients (12 atoms, 864 k-points): 1.7 min on 4 vCPUs (Intel Xeon).", "r²SCAN single point with electric field gradients on a coarser k-mesh as a check (12 atoms, 360 k-points): 54 s on 4 vCPUs (Intel Xeon).", "r²SCAN single point (12 atoms, 360 k-points): 9 s on 16 vCPUs (AMD EPYC).", "Together these used 13 vCPU-minutes."]}}